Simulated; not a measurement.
{"formula": "CaLaAgTe3", "space_group": "P2_1/m", "property": "dielectric response", "method": {"name": "r²SCAN perturbation theory for the field, and r²SCAN+rVV10 finite displacements for the vibrations, at 0 K", "program": "dft", "known_error": "In our tests against measurements, in r²SCAN, electronic permittivities over 5, in transition metals' compounds, were typically 16% too high (12 crystals), and static ones under 20 in those compounds were 13% off (10, mostly measured at room temperature)."}, "notes": ["In our tests on crystals that have gaps under 1.5 eV and no Pb or Bi, the electronic permittivity was up to 40% off.", "The indices and the reflectance, at normal incidence, hold well below the gap and above the vibrations, and the polarisability is by Clausius and Mossotti's relation. A single permittivity is a mean over directions, and the single index and the reflectance follow from the mean electronic permittivity. The principal indices are listed lowest first, and the birefringence is their spread.", "Tensors have x along a and y in the plane of a and b, and a Born tensor is that of the atom at its site's listed position, with a row for each direction of the field. An element's sites are numbered in the structure's order.", "The listed frequencies are harmonic, at Γ and transverse, with each degenerate set given once. Stability away from Γ wasn't calculated.", "The values leave out spin–orbit coupling.", "The remaining notes are on the crystal's structure and ground state.", "r²SCAN+rVV10 puts Cu's and Ag's filled d levels too high, so such a compound's gap is typically 0.6 to 1.1 eV too narrow, and can close.", "With spin–orbit coupling a gap in r²SCAN+rVV10 is usually too narrow, so it needn't be nearer the real one than the gap without."], "caution": "Some of these results are doubtful; see the notes after them.", "values": {"static_permittivity": 15.2, "electronic_permittivity": 8.35, "ionic_permittivity": 6.86, "refractive_index": 2.89, "principal_refractive_indices": [2.722, 2.968, 2.973], "birefringence": 0.251, "reflectance_below_the_gap": 0.236, "electronic_polarisability_Å3_per_formula_unit": 31.7, "static_permittivity_tensor": [[13.4, 0, -1.3], [0, 17.4, 0], [-1.3, 0, 14.8]], "electronic_permittivity_tensor": [[7.77, 0, -0.61], [0, 8.84, 0], [-0.61, 0, 8.45]], "born_charges_e": [{"site": "Ag", "mean": 0.78, "tensor": [[0.67, 0, -0.06], [0, 0.94, 0], [-0.09, 0, 0.72]]}, {"site": "Ca", "mean": 2.51, "tensor": [[2.78, 0, 0.16], [0, 2.32, 0], [0.13, 0, 2.43]]}, {"site": "La", "mean": 4.13, "tensor": [[3.42, 0, -0.7], [0, 5.09, 0], [-0.25, 0, 3.89]]}, {"site": "Te1", "mean": -2.46, "tensor": [[-2.23, 0, -0.09], [0, -2.59, 0], [-0.16, 0, -2.57]]}, {"site": "Te2", "mean": -2.64, "tensor": [[-3.2, 0, 0.43], [0, -2.95, 0], [0.27, 0, -1.76]]}, {"site": "Te3", "mean": -2.32, "tensor": [[-1.44, 0, 0.27], [0, -2.81, 0], [0.09, 0, -2.71]]}], "infrared_active_frequencies_cm-1": [37, 46, 66, 80, 88, 96, 103, 104, 116, 127, 129, 136, 164, 173, 195], "permittivity_that_each_adds": [0.14, 0.02, 0.06, 0.38, 0.15, 0.08, 1.69, 0.57, 0.45, 0.39, 0.68, 0.35, 0.92, 0.58, 0.41], "other_optical_frequencies_cm-1": [44, 46, 50, 72, 72, 76, 90, 96, 106, 115, 118, 123, 124, 134, 140, 165, 178, 193], "highest_polar_longitudinal_frequency_cm-1": 214}, "structure": {"cell": {"a": 8.944, "b": 4.37, "c": 9.805, "beta": 102.97}, "sites": [["Ag", "2e", 0.0803, 0.25, 0.0794], ["Ca", "2e", 0.6685, 0.25, 0.6651], ["La", "2e", 0.1865, 0.25, 0.7419], ["Te", "2e", 0.0867, 0.25, 0.3697], ["Te", "2e", 0.5815, 0.25, 0.3374], ["Te", "2e", 0.7459, 0.25, 0.9963]], "relaxed_in": "r²SCAN+rVV10", "starting_structure": "a calculated one from the Alexandria database"}, "ground_state": {"method": "r²SCAN+rVV10", "program": "dft", "energy_above_hull_meV_per_atom": 21, "magnetic_order": "none"}, "notes_on_the_results": {"notes": ["The least direct gap is only 1.10 eV in r²SCAN+rVV10, whose gaps are usually too narrow, so the electronic permittivity and the figures that grow with it may be too large. In our tests r²SCAN's ε∞ was 7% above measurement in GaAs, but 29% in Cu₂O, whose band edge has d states.", "Of the 6.86 that the ions add to the mean permittivity, 1.69 comes from the vibration at 103 cm⁻¹ (kinetic energy 65% La and 26% Te), 0.92 from that at 164 cm⁻¹ (80% Ca and 19% Te) and 0.68 from that at 129 cm⁻¹ (52% Te and 40% La). The lowest vibration that adds 0.1 or more is at 37 cm⁻¹ (47% Te, 39% Ag and 11% La), and adds 0.14. The polar vibrations' mean frequency, weighted by what each adds and taken over inverse squares, is 107 cm⁻¹.", "The lowest optical vibration's kinetic energy is 47% Te, 39% Ag and 11% La, and the highest one's 89% Ca.", "The structure's symmetry forbids piezoelectricity."]}, "run_times": {"this_property": ["r²SCAN+rVV10 finite-difference Γ-point phonons with their ground state (12 atoms, 72 k-points): 3.1 min on 16 vCPUs (AMD EPYC).", "r²SCAN DFPT permittivity and Born charges with their ground state (12 atoms, 72 k-points, further k-points of its own for the field's response): 1.7 min on 16 vCPUs (AMD EPYC).", "Together these used 76 vCPU-minutes."]}}